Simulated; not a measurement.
{"formula": "Ag2HfAs2O6", "space_group": "C2/m", "property": "refractive index and optical absorption", "method": {"name": "r²SCAN by independent particles, moved to HSE06's gap, without excitons, local fields, phonons or spin–orbit coupling", "program": "dft", "known_error": "In our tests on 54 crystals with direct gaps over 1.2 eV, it missed the refractive index measured below the gap by 3% on average, while Abbe numbers were about a quarter too high, and absorption near the edge was often only half the measured."}, "notes": ["The onsets share the error of HSE06's gap. In our tests on nine compounds of Cu with an early transition metal, HSE06 was usually too wide, by 0.3 eV on average, and in two such oxides of Ag it was within 0.25.", "Coordinates of k are in the reciprocal axes of the conventional cell.", "The remaining notes are on the crystal's structure and ground state.", "r²SCAN puts Cu's and Ag's filled d levels too high, so such a compound's gap is typically 0.8 to 1.5 eV too narrow, and can close."], "structure": {"cell": {"a": 8.854, "b": 5.564, "c": 7.805, "beta": 104.88}, "sites": [["Ag", "4i", 0.145, 0, 0.4461], ["Hf", "2a", 0, 0, 0], ["As", "4i", 0.2889, 0, 0.758], ["O", "4i", 0.206, 0, 0.9308], ["O", "8j", 0.0846, 0.2543, 0.2004]], "relaxed_in": "r²SCAN", "starting_structure": "a calculated one from the Alexandria database"}, "values": {"refractive_index_at_long_wavelengths": 1.98, "electronic_permittivity": 3.93, "refractive_index_at_589_nm": 2.05, "refractive_index_at_589_nm_by_polarisation": {"along b": 1.98, "at 37° from a": 2.06, "at 52° from c": 2.1}, "birefringence_at_long_wavelengths": 0.09, "birefringence_at_589_nm": 0.115, "abbe_number": 20, "onset_of_direct_absorption_at_1_per_μm_eV": 3.91, "onset_above_band_gap_eV": 0.87, "onset_of_direct_absorption_at_10_per_μm_eV": 4.38, "direct_absorption_at_589_nm_per_μm": 0, "efficiency_of_an_ideal_solar_cell_0.5_μm_thick_by_direct_absorption_percent": 0.1}, "ground_state": {"method": "r²SCAN", "program": "dft", "energy_above_hull_meV_per_atom": 84, "magnetic_order": "none"}, "notes_on_the_results": {"notes": ["Every transition is moved up by 0.85 eV, which makes the least direct gap 3.91 eV, as in HSE06. The band gap in HSE06 is 3.04 eV, and without phonons nothing is absorbed between the two.", "The transition across r²SCAN's least direct gap, at a point near k = (1, 0.06, 0), is allowed: its Kane energy 2|p|²/m is 1.24 eV, as a mean over polarisations.", "Some polarisation reaches 1 per μm at 3.91 eV, and at 4.40 eV all of them do, a spread of 0.49 eV. The first polarisation lies at 32° from a and the last at 17° from c, 90° apart.", "Up to 11 eV, the mean ε₂, smoothed by 0.1 eV, has 5 peaks, of which the lowest in energy and the most prominent are 3.3 at 4.6 eV, 4.6 at 5.6 eV, 4.0 at 6.6 eV and 3.3 at 9.6 eV.", "Sunlight (AM1.5G) offers 1.6 mA/cm² above the band gap of 3.04 eV, of which a film 500 nm thick on a mirror, with no reflection at its front, absorbs 0.0 by direct transitions. With only the radiative loss of a perfect absorber with that gap, a film's efficiency would be 0.1%. With so indirect a gap a real film also absorbs with a phonon's help, as silicon does, and could be far more efficient."]}, "run_times": {"this_property": ["HSE06 single point with band energies (11 atoms, 48 k-points, bands at 2 k-points): 14 s on 16 vCPUs (AMD EPYC).", "r²SCAN single point with independent-particle optics (11 atoms, 96 k-points, 48-point k-mesh for the optics, 108 bands, k·p interpolation between the k-points): 59 s on 4 vCPUs (AMD EPYC).", "r²SCAN single point with independent-particle optics (11 atoms, 96 k-points, 1 k-point for the optics, 25 empty bands): 16 s on 4 vCPUs (AMD EPYC).", "Together these used 8.7 vCPU-minutes."]}}